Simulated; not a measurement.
{"formula": "AlCr5Se8", "space_group": "F-43m", "property": "piezoelectric response", "method": {"name": "r²SCAN, from the Berry phases and stresses of strained cells, the Born charges and the vibrations at Γ, at 0 K, with those charges from Berry phases, and with the electronic permittivity in HSE06, in its magnetic order", "program": "dft", "known_error": "In our tests of r²SCAN on three crystals like wurtzite, d₃₃ was 2 to 20% from the measured one, and a soft crystal's coefficients, or those whose electrons' and atoms' parts largely cancel, can be much further off; none of those tests was on a magnet."}, "notes": ["Perturbation theory here doesn't take r²SCAN with spin, so the electronic permittivity, on which k² and g rest in part, is HSE06's. In our tests HSE06's electronic permittivity was 5% below the measured one in MnO, and 7 to 25% below PBEsol+U's in four oxides.", "The coefficients are the independent ones of one domain, in Voigt's notation, with x along a and y in the plane of a and b. e is for a held strain, and d for a free crystal. Both change sign in the inverted crystal.", "The remaining notes are on the crystal's structure and ground state.", "r²SCAN can choose the wrong magnetic order, or give one to a crystal that really has none."], "caution": "Some of these results are doubtful; see the notes after them.", "structure": {"cell": {"a": 10.602}, "sites": [["Al", "4a", 0, 0, 0], ["Cr", "4c", 0.25, 0.25, 0.25], ["Cr", "16e", 0.6221, 0.6221, 0.6221], ["Se", "16e", 0.3851, 0.3851, 0.3851], ["Se", "16e", 0.8677, 0.8677, 0.8677]], "relaxed_in": "r²SCAN", "starting_structure": "a calculated one from the Alexandria database"}, "values": {"largest_longitudinal_e_C_per_m2": 0.09, "largest_longitudinal_d_pC_per_N": 1.1, "largest_shear_d_pC_per_N": 2.0, "size_of_hydrostatic_d_pC_per_N": 0.0, "largest_longitudinal_g_mV_m_per_N": 9.1, "largest_thickness_coupling_k2_percent": 0.0, "largest_shear_thickness_coupling_k2_percent": 0.1, "largest_clamped_film_e31f_C_per_m2": 0.08, "largest_harvesting_figure_GPa": 0.05, "e_C_per_m2": {"e14": -0.07}, "d_pC_per_N": {"d14": -2.0}, "elastic_constants_GPa": {"C11": 112, "C12": 60.2, "C44": 38.0}}, "ground_state": {"method": "r²SCAN", "program": "dft", "energy_above_hull_meV_per_atom": 0, "magnetic_order": "ferromagnetic"}, "notes_on_the_results": {"notes": ["The longitudinal e is largest in size along [111], at −0.09 C/m². Of that, +0.06 comes from the electrons with the atoms held, and −0.15 from the atoms' shifts, to which the vibration at 322 cm⁻¹ (80% Al and 14% Se, by kinetic energy) gives −0.17.", "A plate's most nearly longitudinal thickness vibration has a coupling k² of under 0.1%, however the plate is cut. A shear thickness vibration's k² is up to 0.1%, with the normal along [110]. Its motion is along (x, y, z) = (0.00, 0.00, 1.00), with an e of 0.08 C/m² in size and a stiffness at zero field of 38.0 GPa. The static permittivity along that normal is 14.1.", "In a film that its substrate holds in the plane, the transverse coefficient e₃₁,f, which is the charge on its faces for a stretch in the plane, is up to 0.08 C/m² in size, with the film's normal along (x, y, z) = (0.52, 0.52, 0.68). With that normal, e₃₁,f is +0.08 C/m² for a stretch along (x, y, z) = (0.71, −0.71, 0.00), against +0.07 for one across that. Of the +0.08, −0.05 comes from the electrons with the atoms held, and +0.13 from the atoms' shifts, to which the vibration at 322 cm⁻¹ (80% Al and 14% Se, by kinetic energy) gives +0.16. The harvesting figure e₃₁,f²/ε is up to 0.05 GPa, with the normal along (x, y, z) = (0.52, 0.52, 0.68), where the film's relative permittivity is 14.1.", "In size, the largest longitudinal d is 1.1 pC/N, along [111]. The largest voltage coefficient g of a plate with electrodes on its faces, which is d over the free crystal's permittivity, both along its normal, is 9.1 mV m/N, along [111]. The largest shear coefficient of any cut is 2.0 pC/N in size, with the field along [001], and the shear in the plane normal to the field. The crystal isn't polar, so an equal pressure on all sides gives no polarisation.", "No total e here reaches 0.1 C/m², and two programs' values can differ by 0.02 C/m², so e and the figures that follow from it are rough.", "For comparison, the crystal was relaxed again and calculated wholly in PBEsol, with a U of 2.8 eV on Cr. Its volume there is 0.6% smaller. Its gap on the k-mesh is then 0.24 eV. That gives a largest longitudinal e of 0.09 C/m² and d of 1.4 pC/N. That relaxation, and any run in PBEsol with phonons or Berry phases, count in this record's times, but not in its values.", "The remaining notes are on the crystal's structure and ground state.", "Without a U, the gap in r²SCAN of a compound with moments on an open d shell can be several times too narrow."]}, "run_times": {"this_property": ["r²SCAN finite-difference Γ-point phonons with their ground state (14 atoms, 5×5×5 k-mesh, spin-polarised): 5.1 min on 16 vCPUs (Intel Xeon).", "r²SCAN single point with Berry-phase polarisation, 2 runs (14 atoms, spin-polarised): 81 s (5×5×5 k-mesh) and 86 s (6×6×6 k-mesh) on 4 vCPUs (Intel Xeon).", "r²SCAN single point with Berry-phase polarisation, 10 runs (14 atoms, spin-polarised): from 27 s (5×5×5 k-mesh) to 78 s (6×6×6 k-mesh) on 16 vCPUs, summing to 7.9 min.", "HSE06 single point (14 atoms, 3×3×3 k-mesh, spin-polarised): 93 s on 16 vCPUs (Intel Xeon).", "HSE06 DFPT permittivity and Born charges with their ground state (14 atoms, 3×3×3 k-mesh, further k-points of its own for the field's response, spin-polarised): 11 min on 32 vCPUs (Intel Xeon).", "PBEsol+U single point, 14 runs (14 atoms, spin-polarised): from 8 s (16 k-points, light settings) to 27 s (3×3×3 k-mesh) on 4 vCPUs (AMD EPYC), summing to 4.1 min.", "PBEsol+U search for the lowest filling of the orbitals, 2 runs (14 atoms, 2×2×2 k-mesh, spin-polarised, light settings): 6 to 11 s each on 4 vCPUs (AMD EPYC).", "PBEsol+U relaxation (14 atoms, 4×4×4 k-mesh, spin-polarised, 5 steps): 32 s on 4 vCPUs (AMD EPYC).", "PBEsol+U single point with band energies, 3 runs (14 atoms, 5×5×5 k-mesh, spin-polarised): from 27 s (bands at 12 k-points) to 49 s (bands at 33 k-points) on 4 vCPUs (AMD EPYC), summing to 1.8 min.", "PBEsol+U DFPT Γ-point phonons, permittivity and Born charges with their ground state (14 atoms, 5×5×5 k-mesh, further k-points of its own for the field's response, spin-polarised): 4.5 min on 16 vCPUs (Intel Xeon).", "PBEsol+U single point with Berry-phase polarisation (14 atoms, 6×6×6 k-mesh, spin-polarised): 54 s on 4 vCPUs (Intel Xeon).", "PBEsol+U single point with Berry-phase polarisation, 2 runs (14 atoms, 6×6×6 k-mesh, spin-polarised): 36 to 71 s each on 16 vCPUs (Intel Xeon).", "Together these used 12 vCPU-hours."]}}